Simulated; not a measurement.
{"formula": "Pd7SnSb2", "space_group": "I4/mmm", "property": "Bader charges", "method": {"name": "r²SCAN, with Bader's analysis of the density", "program": "our DFT code", "known_error": "In our tests on over 100 crystals, our DFT code's and VASP's mean charges of an element differed by 0.01 e in the median, and by about 0.3 e at most, in perchlorates, where our DFT code's match a calculation with all the electrons."}, "notes": ["Sites are numbered by element in the order of the structure's list, and are given only where an element's atoms differ by 0.05 e or more.", "A Bader charge is not an oxidation state: in a salt it's usually smaller, and in an alloy it also counts how the atoms share the space.", "Our own script averages the atoms' charges, and gives any maximum of the density on a bond between two like atoms of a non-metal or metalloid to those atoms.", "Electrons between the atoms, as in an electride, count as an atom's unless the density has a maximum there.", "The values leave out spin–orbit coupling."], "structure": {"cell": {"a": 4.025, "c": 22.144}, "sites": [["Pd", "2a", 0, 0, 0], ["Pd", "4d", 0, 0.5, 0.25], ["Pd", "8g", 0, 0.5, 0.0899], ["Sn", "2b", 0, 0, 0.5], ["Sb", "4e", 0, 0, 0.1687]], "relaxed_in": "r²SCAN", "starting_structure": "a calculated one from the Alexandria database"}, "values": {"mean_charges_e": {"Pd": -0.28, "Sn": 0.84, "Sb": 0.57}, "charges_of_unlike_sites_e": {"Pd1": -0.31, "Pd2": -0.25, "Pd3": -0.29}, "mean_basin_volumes_Å3": {"Pd": 17.9, "Sn": 15.8, "Sb": 19.3}}, "ground_state": {"method": "r²SCAN", "program": "our DFT code", "energy_above_hull_meV_per_atom": 30, "magnetic_order": "none"}, "run_times": {"this_property": ["Our DFT code, r²SCAN single point with Bader charges (10 atoms, 576 k-points): 27 s on 4 vCPUs (AMD EPYC)."]}}